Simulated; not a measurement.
{"material": "amorphous Al₀.₅Zr₀.₅O₁.₂₇N₀.₃₂ on monolayer MoTe₂", "family": "amorphous insulators on monolayer channels", "design": {"channel": "MoTe2", "host": "Al", "guest": "Zr", "share": 0.5, "nitrogen": 0.2}, "what": "one periodic stack of amorphous Al₀.₅Zr₀.₅O₁.₂₇N₀.₃₂ and monolayer MoTe₂, with two interfaces", "formula": "Al30Mo12Zr30H8N20O79Te24", "method": "A stack is periodic, with one perfect trigonal prismatic sheet of 12 formula units between the two faces of a film of the insulator. The film was melted and quenched alone by the learned potential PET-MAD, with every mass set to 25 u, and four hydrogens on each face, which extra anions balance (two H₂O in an oxide). Restraints kept it within 21 Å, the anions apart, and each hydrogen on an anion near its face. That potential, with D3's dispersion, laid the sheet on the film and set the stack's height. Then r²SCAN+rVV10 relaxed its atoms for up to about eight steps at Γ, and r²SCAN at one other k-point lined up the sheet and the film's middle by the potentials at their atoms. The insulator's edges are medians over 6 cells of the glass alone, which PET-MAD quenched and r²SCAN relaxed. They are from PBE0 with 1/ε∞ of exact exchange, in one snapshot of PET-MAD's zero-point and 300 K vibrations. The sheet is cut from the 2H crystal, as r²SCAN+rVV10 relaxes that. Its edges are the free sheet's in HSE06, each moved as spin–orbit coupling moves r²SCAN's. The code is our DFT code, but for the crystal, the spin–orbit shifts and the glass's ε∞, which are VASP's.", "check_against_measurements": {"summary": "This method failed its check, against 20 barriers for holes by photoemission on MoS₂ and WS₂ of one or more layers. A change of insulator was 1.31 eV off (root mean square), where 0.5 was allowed and predicting no change gives 1.28. The values were 1.0 eV off, and the worst, one each of TiO₂ and ZnO, 2.5 eV. Three changes of channel on silica were 0.95 eV off, against 0.57. Six conduction edges by internal photoemission were from 0.4 eV too low to 1.4 eV too high. These figures are from before hydrogen was tethered to the anions in the melt. The channel's gap, which the barrier for electrons subtracts, is unchecked, as are the density, the permittivity and the bonds.", "properties": {}}, "caveats": ["The barriers rest on the dipoles of the film's faces, which the potential and the assumed amount of hydrogen set, and the standard errors leave that out. The potential feels no long-range field, and nothing keeps a film unpolarised. So a stack's barriers are for the film's middle, between faces whose own can differ by 2 eV. An insulator that is grown on a sheet may meet it quite differently, and its screening of the sheet's gap isn't included.", "A stack has a gap if r²SCAN gives it over 0.3 eV at its one k-point. The others are averaged in, and the mean is unsound if they are the majority.", "By our own rule, a cell is partly crystallised if its cations' strongest Bragg peak is over half a perfect crystal's. Glassy ones have 0.15 to 0.4 of it, and some lie between.", "The hybrid's gaps of these glasses can miss those of real films by about 2 eV either way. Silica's is 9.9 eV against a measured 8.9 (Afanas'ev and Stesmans, 2000).", "The quick quench leaves defects in some films, such as molecules of water, or silicon with under four anions."], "this_stack": {"electron_barrier_ev": 1.446, "hole_barrier_ev": 2.103, "r2scan_gap_at_one_k_point_ev": 1.49}, "mean_of_all_stacks": {"electron_barrier_ev": 1.248, "hole_barrier_ev": 2.3, "percent_with_a_gap": 93.75}, "partly_crystallised": false, "strongest_bragg_peak_of_the_cations": 0.179, "closest_pair_across_without_hydrogen": {"atoms": "Te–O", "angstrom": 3.08}, "hydrogens_on_no_anion": 0, "oxygens_with_two_or_more_hydrogens": 0, "quench_ps": 14.4, "structure_from_learned_potential": {"lattice_angstrom": [[12.271, 0.0, 0.0], [-6.135, 10.627, 0.0], [0.0, 0.0, 24.661]], "sites_fractional": [["Mo", 0.2025, 0.681, 0.0669], ["Te", 0.8655, 0.3466, 0.9944], ["Te", 0.8691, 0.3489, 0.1413], ["Mo", 0.3683, 0.0136, 0.0676], ["Te", 0.0354, 0.6813, 0.9952], ["Te", 0.0352, 0.683, 0.1391], ["Mo", 0.2018, 0.1818, 0.0673], ["Te", 0.8721, 0.848, 0.9949], ["Te", 0.8685, 0.847, 0.1401], ["Mo", 0.3704, 0.5145, 0.0654], ["Te", 0.0341, 0.1798, 0.9939], ["Te", 0.0344, 0.181, 0.1403], ["Mo", 0.5348, 0.8476, 0.0672], ["Te", 0.2006, 0.5131, 0.9935], ["Te", 0.2011, 0.5101, 0.1367], ["Mo", 0.5337, 0.3463, 0.0668], ["Te", 0.2029, 0.0151, 0.9944], ["Te", 0.2043, 0.0179, 0.1411], ["Mo", 0.7035, 0.6808, 0.0661], ["Te", 0.3682, 0.3463, 0.9934], ["Te", 0.3688, 0.3494, 0.1397], ["Mo", 0.8695, 0.0141, 0.0674], ["Te", 0.537, 0.6826, 0.9934], ["Te", 0.5378, 0.6807, 0.1382], ["Mo", 0.7013, 0.183, 0.069], ["Te", 0.3688, 0.8475, 0.994], ["Te", 0.3678, 0.8456, 0.1405], ["Mo", 0.8674, 0.5137, 0.0675], ["Te", 0.5352, 0.1797, 0.9947], ["Te", 0.5326, 0.1803, 0.1407], ["Mo", 0.0378, 0.8508, 0.068], ["Te", 0.7014, 0.5126, 0.9936], ["Te", 0.6984, 0.5123, 0.1393], ["Mo", 0.032, 0.3452, 0.0666], ["Te", 0.7018, 0.0174, 0.9962], ["Te", 0.7034, 0.0144, 0.1401], ["Zr", 0.0959, 0.0217, 0.4124], ["Al", 0.6442, 0.8788, 0.8474], ["O", 0.0608, 0.9122, 0.2645], ["Zr", 0.6974, 0.933, 0.3095], ["O", 0.9398, 0.3967, 0.3124], ["O", 0.5915, 0.5654, 0.2825], ["O", 0.7123, 0.9322, 0.392], ["Zr", 0.2312, 0.2893, 0.3336], ["N", 0.2538, 0.2374, 0.8146], ["O", 0.0147, 0.3196, 0.8011], ["O", 0.6243, 0.2855, 0.6195], ["Al", 0.6017, 0.7673, 0.7568], ["O", 0.6777, 0.269, 0.2575], ["N", 0.5071, 0.8262, 0.7236], ["O", 0.1711, 0.0158, 0.674], ["O", 0.6592, 0.6699, 0.6138], ["Zr", 0.0084, 0.834, 0.5193], ["Al", 0.1143, 0.4915, 0.3038], ["Al", 0.7467, 0.6828, 0.3004], ["O", 0.8398, 0.7634, 0.4734], ["Al", 0.6617, 0.3009, 0.8256], ["O", 0.8415, 0.2686, 0.6133], ["Al", 0.4529, 0.0203, 0.8383], ["Zr", 0.1349, 0.2619, 0.766], ["O", 0.4636, 0.0056, 0.7636], ["N", 0.7231, 0.6686, 0.3762], ["O", 0.1945, 0.4549, 0.7417], ["N", 0.3557, 0.8961, 0.6326], ["O", 0.087, 0.6353, 0.6386], ["Zr", 0.4382, 0.4097, 0.499], ["O", 0.9478, 0.8984, 0.369], ["Al", 0.1168, 0.4959, 0.7995], ["Zr", 0.9018, 0.7043, 0.4061], ["Al", 0.4093, 0.8371, 0.4511], ["Zr", 0.2703, 0.0605, 0.3007], ["O", 0.7936, 0.8408, 0.2817], ["Zr", 0.3856, 0.7928, 0.7889], ["N", 0.2544, 0.8733, 0.3016], ["Al", 0.1168, 0.171, 0.5313], ["N", 0.7301, 0.9289, 0.7816], ["Zr", 0.0701, 0.7503, 0.2751], ["O", 0.7407, 0.1334, 0.3243], ["O", 0.5197, 0.7342, 0.8211], ["O", 0.027, 0.4874, 0.8635], ["Zr", 0.3589, 0.7804, 0.2985], ["O", 0.8615, 0.603, 0.5544], ["Zr", 0.3536, 0.596, 0.4073], ["O", 0.5185, 0.5653, 0.4372], ["O", 0.7289, 0.2236, 0.7824], ["N", 0.5008, 0.1808, 0.8484], ["O", 0.8179, 0.5763, 0.6705], ["Al", 0.4938, 0.6406, 0.6029], ["N", 0.2113, 0.4678, 0.4518], ["O", 0.0404, 0.7046, 0.3526], ["O", 0.3809, 0.6288, 0.246], ["Zr", 0.3846, 0.9924, 0.5397], ["Al", 0.0866, 0.5139, 0.5953], ["Zr", 0.5616, 0.474, 0.372], ["Al", 0.1725, 0.5703, 0.4949], ["N", 0.4648, 0.3246, 0.4215], ["Al", 0.6759, 0.1737, 0.6251], ["O", 0.5314, 0.7522, 0.3207], ["O", 0.3938, 0.8441, 0.3764], ["Zr", 0.7491, 0.1136, 0.411], ["O", 0.3768, 0.5622, 0.6505], ["O", 0.3905, 0.4862, 0.3447], ["N", 0.0351, 0.0556, 0.7627], ["Al", 0.1466, 0.0611, 0.814], ["Zr", 0.4108, 0.2237, 0.7904], ["O", 0.2571, 0.024, 0.7803], ["O", 0.0995, 0.395, 0.6304], ["Zr", 0.7068, 0.5382, 0.6015], ["O", 0.0326, 0.8029, 0.7366], ["Zr", 0.9491, 0.1853, 0.6397], ["O", 0.4366, 0.1796, 0.7107], ["Zr", 0.7905, 0.8636, 0.6083], ["O", 0.5609, 0.9617, 0.8401], ["N", 0.0088, 0.4696, 0.5264], ["Al", 0.6, 0.2677, 0.5423], ["Zr", 0.6497, 0.9605, 0.54], ["O", 0.7567, 0.3385, 0.5171], ["O", 0.2478, 0.6042, 0.3443], ["Al", 0.0856, 0.3046, 0.4403], ["O", 0.8435, 0.5636, 0.7755], ["Zr", 0.9773, 0.6025, 0.7115], ["Al", 0.4911, 0.2791, 0.6529], ["N", 0.8073, 0.0418, 0.5971], ["Zr", 0.216, 0.8429, 0.3918], ["O", 0.9411, 0.2452, 0.3982], ["Al", 0.5968, 0.1258, 0.2944], ["O", 0.8864, 0.5585, 0.4446], ["O", 0.3578, 0.9557, 0.4559], ["O", 0.898, 0.0732, 0.3006], ["Zr", 0.8761, 0.2626, 0.5314], ["O", 0.6093, 0.0489, 0.671], ["O", 0.5563, 0.8136, 0.6095], ["Al", 0.8869, 0.2874, 0.756], ["O", 0.7353, 0.883, 0.9007], ["O", 0.1853, 0.8542, 0.5533], ["Al", 0.9415, 0.2379, 0.3214], ["Zr", 0.6472, 0.0359, 0.7517], ["O", 0.6125, 0.1498, 0.4144], ["Al", 0.9169, 0.538, 0.836], ["O", 0.703, 0.8363, 0.5215], ["Al", 0.2169, 0.7605, 0.6002], ["O", 0.2537, 0.8098, 0.7421], ["Zr", 0.4512, 0.1516, 0.4131], ["O", 0.9321, 0.4246, 0.7195], ["O", 0.9905, 0.6919, 0.8652], ["O", 0.6944, 0.4257, 0.3521], ["Zr", 0.6865, 0.5303, 0.7342], ["N", 0.1136, 0.3401, 0.3018], ["O", 0.5871, 0.101, 0.5661], ["O", 0.5857, 0.4094, 0.5443], ["O", 0.4674, 0.127, 0.3263], ["O", 0.3383, 0.2473, 0.287], ["O", 0.1198, 0.0949, 0.3246], ["O", 0.027, 0.2395, 0.5067], ["O", 0.2728, 0.61, 0.8247], ["Al", 0.9641, 0.9664, 0.3017], ["O", 0.8807, 0.9183, 0.6862], ["N", 0.8736, 0.1513, 0.7171], ["Al", 0.2374, 0.4432, 0.6735], ["O", 0.2723, 0.2794, 0.5195], ["O", 0.0709, 0.6156, 0.786], ["O", 0.0858, 0.928, 0.8534], ["O", 0.0701, 0.0244, 0.4991], ["O", 0.4589, 0.1668, 0.5069], ["O", 0.9371, 0.86, 0.5886], ["N", 0.7603, 0.1054, 0.491], ["O", 0.2285, 0.6383, 0.5633], ["O", 0.4593, 0.8841, 0.5204], ["O", 0.4611, 0.5537, 0.5437], ["O", 0.5694, 0.4392, 0.6684], ["O", 0.3118, 0.8727, 0.8468], ["Al", 0.4743, 0.6022, 0.2922], ["Zr", 0.3188, 0.9797, 0.7038], ["Al", 0.0281, 0.9345, 0.711], ["Al", 0.8782, 0.5006, 0.5084], ["Zr", 0.7939, 0.4254, 0.2933], ["N", 0.146, 0.6273, 0.2572], ["Al", 0.874, 0.0085, 0.7437], ["Al", 0.2147, 0.1646, 0.6425], ["N", 0.8515, 0.6232, 0.2694], ["O", 0.2503, 0.7035, 0.4512], ["O", 0.0867, 0.1478, 0.6025], ["O", 0.3576, 0.2036, 0.6136], ["Al", 0.4924, 0.8787, 0.6554], ["O", 0.6511, 0.6642, 0.742], ["N", 0.5439, 0.9577, 0.2704], ["O", 0.2116, 0.2817, 0.6875], ["O", 0.591, 0.3766, 0.7833], ["Zr", 0.1365, 0.8205, 0.8106], ["O", 0.1519, 0.2193, 0.412], ["O", 0.783, 0.4109, 0.8632], ["O", 0.4982, 0.7583, 0.4447], ["Zr", 0.6707, 0.7541, 0.4415], ["N", 0.0785, 0.8428, 0.4424], ["N", 0.2592, 0.0359, 0.3832], ["H", 0.3129, 0.5657, 0.2247], ["H", 0.5486, 0.9517, 0.2292], ["H", 0.152, 0.6102, 0.2173], ["H", 0.8341, 0.6262, 0.2288], ["H", 0.8213, 0.9126, 0.8905], ["H", 0.3346, 0.5853, 0.8323], ["H", 0.9823, 0.4071, 0.8812], ["H", 0.9531, 0.738, 0.8801]]}, "structure_after_r2scan": {"lattice_angstrom": [[12.271, 0.0, 0.0], [-6.135, 10.627, 0.0], [0.0, 0.0, 24.661]], "sites_fractional": [["Mo", 0.2292, 0.7128, 0.065], ["Te", 0.8928, 0.3738, 0.9915], ["Te", 0.8958, 0.3764, 0.1404], ["Mo", 0.4006, 0.0412, 0.0647], ["Te", 0.0641, 0.71, 0.992], ["Te", 0.0626, 0.7126, 0.1381], ["Mo", 0.2296, 0.2155, 0.0646], ["Te", 0.8996, 0.8762, 0.9914], ["Te", 0.8964, 0.8755, 0.1386], ["Mo", 0.4033, 0.5405, 0.0643], ["Te", 0.0614, 0.2074, 0.99], ["Te", 0.0618, 0.2072, 0.1394], ["Mo", 0.5578, 0.8697, 0.0652], ["Te", 0.2281, 0.5394, 0.994], ["Te", 0.228, 0.5367, 0.132], ["Mo", 0.5542, 0.3672, 0.0644], ["Te", 0.2314, 0.0444, 0.9932], ["Te", 0.2322, 0.0456, 0.1363], ["Mo", 0.7306, 0.714, 0.0638], ["Te", 0.3957, 0.3746, 0.9895], ["Te", 0.3958, 0.3752, 0.1396], ["Mo", 0.9013, 0.0421, 0.0648], ["Te", 0.5623, 0.7079, 0.9907], ["Te", 0.5659, 0.7087, 0.1383], ["Mo", 0.7278, 0.2156, 0.067], ["Te", 0.3963, 0.8739, 0.9909], ["Te", 0.3943, 0.8732, 0.1385], ["Mo", 0.9008, 0.5418, 0.0652], ["Te", 0.5631, 0.2075, 0.9909], ["Te", 0.5581, 0.2067, 0.1397], ["Mo", 0.0612, 0.8748, 0.0652], ["Te", 0.7286, 0.5403, 0.9933], ["Te", 0.726, 0.5397, 0.134], ["Mo", 0.0532, 0.3658, 0.0646], ["Te", 0.7288, 0.0455, 0.9956], ["Te", 0.7299, 0.0421, 0.1364], ["Zr", 0.0928, 0.0162, 0.4128], ["Al", 0.6347, 0.8737, 0.8474], ["O", 0.0627, 0.9094, 0.2649], ["Zr", 0.6971, 0.9264, 0.311], ["O", 0.9372, 0.3883, 0.3154], ["O", 0.5877, 0.5602, 0.2839], ["O", 0.7115, 0.9261, 0.3939], ["Zr", 0.2311, 0.2847, 0.3359], ["N", 0.2472, 0.2321, 0.816], ["O", 0.0095, 0.3018, 0.8034], ["O", 0.6184, 0.2788, 0.6199], ["Al", 0.5899, 0.7599, 0.7574], ["O", 0.6794, 0.2642, 0.26], ["N", 0.4967, 0.8206, 0.7243], ["O", 0.1629, 0.0082, 0.6741], ["O", 0.6557, 0.6657, 0.6157], ["Zr", 0.0048, 0.8297, 0.5198], ["Al", 0.1113, 0.4853, 0.3051], ["Al", 0.7441, 0.6768, 0.3005], ["O", 0.8349, 0.7567, 0.4737], ["Al", 0.6513, 0.297, 0.8264], ["O", 0.8364, 0.265, 0.6158], ["Al", 0.4449, 0.0143, 0.8378], ["Zr", 0.1322, 0.2581, 0.7665], ["O", 0.4538, 0.0002, 0.7635], ["N", 0.7203, 0.6639, 0.3767], ["O", 0.1854, 0.4431, 0.7388], ["N", 0.3489, 0.8909, 0.6327], ["O", 0.0781, 0.6265, 0.6401], ["Zr", 0.4322, 0.4024, 0.4992], ["O", 0.946, 0.8918, 0.3692], ["Al", 0.0922, 0.4865, 0.789], ["Zr", 0.8991, 0.698, 0.4064], ["Al", 0.4042, 0.8316, 0.4533], ["Zr", 0.266, 0.0541, 0.3006], ["O", 0.7925, 0.8354, 0.2819], ["Zr", 0.3722, 0.784, 0.7878], ["N", 0.2526, 0.8661, 0.3023], ["Al", 0.111, 0.1646, 0.5323], ["N", 0.7195, 0.9217, 0.7809], ["Zr", 0.0695, 0.7443, 0.2751], ["O", 0.7394, 0.1264, 0.3262], ["O", 0.5071, 0.7299, 0.8215], ["O", 0.0026, 0.4729, 0.8538], ["Zr", 0.3608, 0.778, 0.2997], ["O", 0.8553, 0.5931, 0.5543], ["Zr", 0.3512, 0.5938, 0.408], ["O", 0.5158, 0.5599, 0.4378], ["O", 0.7233, 0.2221, 0.7841], ["N", 0.491, 0.1744, 0.8482], ["O", 0.8093, 0.5634, 0.6704], ["Al", 0.491, 0.6354, 0.6038], ["N", 0.2106, 0.4634, 0.4525], ["O", 0.0386, 0.7, 0.3534], ["O", 0.3829, 0.6321, 0.2468], ["Zr", 0.3776, 0.9885, 0.541], ["Al", 0.0784, 0.5056, 0.596], ["Zr", 0.5579, 0.4695, 0.372], ["Al", 0.1679, 0.5628, 0.4959], ["N", 0.4564, 0.318, 0.4212], ["Al", 0.6705, 0.1671, 0.6257], ["O", 0.5295, 0.7459, 0.3243], ["O", 0.39, 0.8367, 0.3783], ["Zr", 0.7465, 0.1078, 0.4118], ["O", 0.3704, 0.5558, 0.6499], ["O", 0.3865, 0.4825, 0.3456], ["N", 0.0279, 0.0513, 0.7629], ["Al", 0.138, 0.0574, 0.8155], ["Zr", 0.4015, 0.2175, 0.7908], ["O", 0.2467, 0.0185, 0.7804], ["O", 0.0915, 0.3849, 0.6301], ["Zr", 0.7012, 0.5326, 0.6002], ["O", 0.0187, 0.7968, 0.7361], ["Zr", 0.9403, 0.1778, 0.6416], ["O", 0.4296, 0.1751, 0.7108], ["Zr", 0.7846, 0.8591, 0.6067], ["O", 0.557, 0.9617, 0.8394], ["N", 0.0036, 0.4604, 0.5265], ["Al", 0.596, 0.2608, 0.5424], ["Zr", 0.6411, 0.9523, 0.5393], ["O", 0.7525, 0.3301, 0.5178], ["O", 0.2451, 0.6003, 0.3447], ["Al", 0.0833, 0.2999, 0.4411], ["O", 0.8312, 0.553, 0.7735], ["Zr", 0.9733, 0.6093, 0.7135], ["Al", 0.4839, 0.2707, 0.6522], ["N", 0.8013, 0.0417, 0.5959], ["Zr", 0.2127, 0.836, 0.3926], ["O", 0.9385, 0.2388, 0.4001], ["Al", 0.5962, 0.1204, 0.2962], ["O", 0.8814, 0.5507, 0.4445], ["O", 0.3536, 0.9508, 0.4571], ["O", 0.8966, 0.0669, 0.3024], ["Zr", 0.8707, 0.2519, 0.5331], ["O", 0.6012, 0.0428, 0.6718], ["O", 0.5519, 0.8084, 0.6108], ["Al", 0.8815, 0.2787, 0.7605], ["O", 0.7302, 0.8821, 0.8996], ["O", 0.1777, 0.8475, 0.5545], ["Al", 0.94, 0.2316, 0.3233], ["Zr", 0.6388, 0.0314, 0.7528], ["O", 0.6079, 0.1413, 0.4152], ["Al", 0.8993, 0.5349, 0.8362], ["O", 0.7021, 0.8322, 0.5238], ["Al", 0.2091, 0.7533, 0.6011], ["O", 0.244, 0.8068, 0.7405], ["Zr", 0.4471, 0.1451, 0.4131], ["O", 0.9577, 0.4335, 0.7351], ["O", 0.9727, 0.689, 0.8646], ["O", 0.6895, 0.4195, 0.3534], ["Zr", 0.6739, 0.522, 0.7326], ["N", 0.1125, 0.3346, 0.3046], ["O", 0.5825, 0.0954, 0.5664], ["O", 0.5808, 0.4022, 0.5438], ["O", 0.4646, 0.1196, 0.3269], ["O", 0.3373, 0.242, 0.2889], ["O", 0.1179, 0.0898, 0.3262], ["O", 0.0232, 0.2335, 0.5071], ["O", 0.2507, 0.5994, 0.8175], ["Al", 0.9633, 0.9608, 0.3022], ["O", 0.8755, 0.922, 0.685], ["N", 0.86, 0.1448, 0.7182], ["Al", 0.2318, 0.4326, 0.6717], ["O", 0.2678, 0.2726, 0.5224], ["O", 0.0647, 0.6296, 0.7878], ["O", 0.0775, 0.9256, 0.8553], ["O", 0.064, 0.018, 0.5001], ["O", 0.4548, 0.1618, 0.507], ["O", 0.9289, 0.8484, 0.5902], ["N", 0.7548, 0.0972, 0.4918], ["O", 0.2202, 0.631, 0.5644], ["O", 0.4509, 0.8776, 0.5227], ["O", 0.4627, 0.5489, 0.5447], ["O", 0.5589, 0.4313, 0.6667], ["O", 0.3038, 0.8667, 0.8464], ["Al", 0.4712, 0.5983, 0.2932], ["Zr", 0.3127, 0.9764, 0.7027], ["Al", 0.0195, 0.9318, 0.7107], ["Al", 0.8736, 0.4917, 0.5081], ["Zr", 0.7933, 0.4201, 0.2958], ["N", 0.1358, 0.6149, 0.2568], ["Al", 0.8661, 0.0052, 0.7447], ["Al", 0.2093, 0.1565, 0.6419], ["N", 0.85, 0.6174, 0.2717], ["O", 0.2457, 0.6974, 0.4526], ["O", 0.0796, 0.1402, 0.6034], ["O", 0.3505, 0.1861, 0.6129], ["Al", 0.4853, 0.873, 0.6559], ["O", 0.6393, 0.6563, 0.7425], ["N", 0.5452, 0.9524, 0.2721], ["O", 0.2131, 0.2756, 0.6868], ["O", 0.5811, 0.3705, 0.7822], ["Zr", 0.1286, 0.8188, 0.8125], ["O", 0.1495, 0.2139, 0.4137], ["O", 0.7646, 0.412, 0.8652], ["O", 0.4957, 0.7549, 0.4476], ["Zr", 0.6688, 0.7481, 0.4419], ["N", 0.0749, 0.8369, 0.4435], ["N", 0.255, 0.028, 0.3835], ["H", 0.3126, 0.5729, 0.225], ["H", 0.548, 0.9477, 0.2308], ["H", 0.1354, 0.592, 0.2171], ["H", 0.8344, 0.6196, 0.2308], ["H", 0.8139, 0.9026, 0.8891], ["H", 0.3056, 0.5669, 0.827], ["H", 0.9628, 0.3933, 0.8723], ["H", 0.9389, 0.735, 0.8829]]}, "definitions": "The barrier for holes is the channel's valence edge less the insulator's, and that for electrons is the insulator's conduction edge less the channel's. By our own rule, the glass's valence edge passes over one filled level for every 20 anions, which in oxides usually puts it 0.2 to 0.7 eV under the highest, and with nitrogen can put it further. Its conduction edge passes over up to as many empty levels that are spread over fewer than ten atoms.", "run_times": ["r²SCAN and HSE06 on the channel in our DFT code, 2 runs (3 to 12 atoms): 17 to 235 s each on 16 vCPUs (AMD EPYC, Intel Xeon).", "melt, quench and vibrations of the glass with PET-MAD, 6 runs (114 atoms): 2,313 to 2,635 s each on 4 vCPUs (AMD EPYC).", "r²SCAN relaxation of the glass in our DFT code, 6 runs (114 atoms): 119 to 658 s each on 16 vCPUs (AMD EPYC).", "levels of the glass in our DFT code, once with HSE06 and twice with dielectric-dependent PBE0, 6 runs (114 atoms): 182 to 425 s each on 16 vCPUs (AMD EPYC, Intel Xeon).", "melt and quench of the film with PET-MAD, 16 runs (167 atoms): 1,622 to 3,018 s each on 4 vCPUs (AMD EPYC, Intel Xeon).", "relaxation of the sheet on the film with PET-MAD and D3, 16 runs (203 atoms): 505 to 821 s each on 4 vCPUs (AMD EPYC).", "r²SCAN+rVV10 relaxation of the stack in our DFT code, 16 runs (203 atoms): 122 to 221 s each on 16 vCPUs (AMD EPYC, Intel Xeon)."]}